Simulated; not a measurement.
{"formula": "Ba2Zn3Sn4Ge", "space_group": "P-4m2", "property": "electric field gradients and quadrupole couplings", "method": {"name": "r²SCAN", "program": "dft", "known_error": "In our tests on 74 crystals, 83 quadrupole couplings of various elements lay typically 10% from the measured ones, and within 25% four times in five, though small ones can be far off."}, "notes": ["The gradients are for atoms at rest. Vzz is the tensor's principal value of largest size. A coupling is the size of eQVzz/h, for the isotope's tabulated quadrupole moment Q (Stone, IAEA, INDC(NDS)-0833, 2021). A site's number counts its element's sites in the structure's order.", "Spin–orbit coupling is left out, which can move the gradients at and beside Sn. In our tests it moved some heavy elements' by next to nothing, and Bi's in Bi₂Se₃ by over half."], "caution": "Some of these results are doubtful; see the notes after them.", "values": {"sites": {"Ba": {"Vzz_1e21_V_per_m2": -1.33, "asymmetry": 0.72, "isotope": "137Ba", "quadrupole_coupling_size_MHz": 7.62, "highest_NQR_line_MHz": 4.12}, "Zn1": {"Vzz_1e21_V_per_m2": -1.07, "asymmetry": 0.0, "Vzz_axis": "along c", "isotope": "67Zn", "quadrupole_coupling_size_MHz": 3.14, "highest_NQR_line_MHz": 0.943}, "Zn2": {"Vzz_1e21_V_per_m2": -1.26, "asymmetry": 0.09, "Vzz_axis": "along c (towards a neighbouring Sn)", "isotope": "67Zn", "quadrupole_coupling_size_MHz": 3.72, "highest_NQR_line_MHz": 1.11}, "Sn1": {"Vzz_1e21_V_per_m2": -19.4, "asymmetry": 0.0}, "Sn2": {"Vzz_1e21_V_per_m2": -19.8, "asymmetry": 0.0}, "Sn3": {"Vzz_1e21_V_per_m2": 15.1, "asymmetry": 0.28}, "Ge": {"Vzz_1e21_V_per_m2": -9.54, "asymmetry": 0.0, "isotope": "73Ge", "quadrupole_coupling_size_MHz": 45.2, "highest_NQR_line_MHz": 7.53}}}, "structure": {"cell": {"a": 4.904, "c": 10.905}, "sites": [["Ba", "2g", 0, 0.5, 0.2436], ["Zn", "1a", 0, 0, 0], ["Zn", "2g", 0, 0.5, 0.6286], ["Sn", "1c", 0.5, 0.5, 0.5], ["Sn", "1d", 0, 0, 0.5], ["Sn", "2g", 0, 0.5, 0.8752], ["Ge", "1b", 0.5, 0.5, 0]], "relaxed_in": "r²SCAN", "starting_structure": "a calculated one from the Alexandria database"}, "ground_state": {"method": "r²SCAN", "program": "dft", "energy_above_hull_meV_per_atom": 34, "magnetic_order": "none"}, "notes_on_the_results": {"notes": ["At Zn1, a coarser mesh of k-points changes the gradient by 8%.", "At Ba, Sn1, Sn2, Sn3 and Ge, a coarser mesh of k-points may change the gradient by up to a quarter, or by 0.04 × 10²¹ V/m² where it is small."]}, "run_times": {"this_property": ["r²SCAN single point with electric field gradients (10 atoms, 1,440 k-points): 25 s on 16 vCPUs (AMD EPYC).", "r²SCAN single point with electric field gradients (10 atoms, 648 k-points): 46 s on 4 vCPUs (AMD EPYC).", "Together these used 9.7 vCPU-minutes."]}}